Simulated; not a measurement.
{"formula": "Eu2Cu6P5", "space_group": "I4/mmm", "property": "optical response and colour of a metal", "method": {"name": "r²SCAN", "program": "dft", "known_error": "In our tests on 21 metals, its reflectance near 633 nm missed the measured one by 4 percentage points in the median, but by 19 to 28 in copper, TiN and AuAl₂, and in an earlier test by 38 in VN."}, "notes": ["The spectrum is that of independent particles, without local fields or spin–orbit coupling. The free electrons' damping isn't calculated, but taken as 0.1 eV. The transitions between bands are smeared by 0.1 eV, and their lifetimes, which would smooth peaks and dips, are left out.", "A reflectance is a flat surface's at normal incidence, and the colour is that of its mirror reflection in daylight. They and ε are means over polarisations. The film is free-standing and has that mean ε, and the sunlight is AM1.5G. The sphere is far smaller than the wavelength, and a value for a range is a mean over photon energy. The dip is the lowest clear local minimum from 390 to 750 nm, and its place is only rough.", "r²SCAN puts the filled d bands of Cu too high, so any transitions from them begin too low, in a true metal by some tenths of an eV. These are the figures of the magnetic order that is given, and can change much with that order. The plasma energy and colour can be far off if the moments are false. r²SCAN misplaces the f levels of Eu, so the transitions from or to them are unreliable.", "The lowest plasmon is taken as the first energy at which ε₁ rises through zero with an ε₂ under 2, or under 5 if that zero is sharp. The strongest peak of energy loss can lie far higher. Over 8 eV ε₁ often grazes zero, so the plasmon can be many eV wide, and another zero could have counted. Its energy hasn't been tested against measurement.", "The remaining notes are on the crystal's structure and ground state.", "r²SCAN puts Eu's filled 4f levels too high, which narrows the gap of a compound of divalent Eu or closes it, and its volume can be 5% too small. It also binds trivalent Eu too weakly, by about 0.6 eV for each Eu atom beyond its usual error, in our test against measurement.", "r²SCAN can choose the wrong magnetic order in a metal."], "caution": "The crystal's structure or ground state is in some doubt; see the notes after the results.", "values": {"unscreened_plasma_energy_of_free_electrons_eV": 2.84, "least_unscreened_plasma_energy_over_polarisations_eV": 2.19, "polarisation_of_plasmon_and_onset": "across c", "lowest_plasmon_eV": 16.99, "interband_onset_eV": null, "reflectance_percent": {"450 nm": 43, "550 nm": 42, "633 nm": 38, "650 nm": 37}, "permittivity_at_633_nm": {"ε1": 8.3, "ε2": 11}, "dip_in_reflectance": {"wavelength_nm": 720, "reflectance_percent": 36}, "interband_ε2": {"0.5 eV": 33, "0.75 eV": 25, "1 eV": 20, "1.25 eV": 16, "1.5 eV": 12, "2 eV": 12, "3 eV": 13, "5 eV": 8.4}, "colour_CIELAB": {"L*": 70, "a*": -3, "b*": -2, "C*": 4}, "sunlight_absorbed_by_an_opaque_piece_percent": 55, "daylight_through_a_10_nm_film_percent": 33, "width_of_hyperbolic_range_eV": 0.0, "absorption_of_a_small_sphere_in_water_um2_per_um3": {"400 to 700 nm": 12, "700 to 1350 nm": 8.3}, "mean_interband_ε2_from_800_to_2500_nm": 20}, "structure": {"cell": {"a": 4.02, "c": 24.631}, "sites": [["Eu", "4e", 0, 0, 0.1487], ["Cu", "4d", 0, 0.5, 0.25], ["Cu", "8g", 0, 0.5, 0.0523], ["P", "2a", 0, 0, 0], ["P", "4e", 0, 0, 0.302], ["P", "4e", 0, 0, 0.3953]], "relaxed_in": "r²SCAN", "starting_structure": "a measured one from the Crystallography Open Database"}, "ground_state": {"method": "r²SCAN", "program": "dft", "energy_above_hull_meV_per_atom": 0, "magnetic_order": "ferromagnetic", "kind_of_order_is_decided_in_this_method": false}, "notes_on_the_results": {"notes": ["The free electrons' plasma energy is 2.84 eV (3.1 across c and 2.2 along c). The plasmon is given for light polarised across c, where the crystal conducts best. That polarisation's ε₁ first rises through zero at 1.34 eV, but with an ε₂ of 9.8 that is too damped to count as a plasmon. The lowest zero that is sharp, or has little loss, is the plasmon at 16.99 eV.", "Up to 8 eV, the mean ε₂ of the transitions between bands has a local peak of 14 at 2.6 eV. For light polarised across c, the ε₂ of the transitions between bands is already over 1 at 0.3 eV, the lowest energy that is looked at, so no onset is given. A clear window, in which it stays under 1 just above the plasmon, is looked for only where the plasmon lies under 5 eV.", "At 633 nm, by axis, ε is 8.7 + 7.2i across c and 7.4 + 20i along c. Depending on the polarisation, it reflects 32% across c and 49% along c, a contrast of 17 points.", "Between 0.5 and 5 eV, a small sphere of it in water absorbs with its most prominent peak at 1.42 eV, where its cross-section for each volume is 11 μm² per μm³ and ε is 1.4 + 8.5i for the polarisation that absorbs most. By 5 eV that cross-section has risen further, to 55. The sphere's plasmon needs ε₁ near −3.5 and a small ε₂.", "From 3.55 eV to 4.31 eV, ε₁ is negative for one polarisation and positive for another, and that is the widest of several such stretches. But to count as hyperbolic it has to be larger in size than ε₂ in both, and no such range is 0.05 eV wide. Within that stretch it comes nearest at 3.96 eV, where ε is 2.5 + 11i across c and −0.98 + 9.6i along c.", "The remaining notes are on the crystal's structure and ground state.", "The magnetic order is undecided, since the lowest states are too close to rank with confidence."]}, "run_times": {"this_property": ["r²SCAN single point with independent-particle optics (13 atoms, 576 k-points, 85 empty bands, spin-polarised): 31 min on 16 vCPUs (AMD EPYC)."]}}